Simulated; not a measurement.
{"formula": "Ba2SrUO6", "space_group": "Fm-3m", "property": "electric field gradients and quadrupole couplings", "method": {"name": "r²SCAN", "program": "dft", "known_error": "In our tests on 74 crystals, 83 quadrupole couplings of various elements lay typically 10% from the measured ones, and within 25% four times in five, though small ones can be far off."}, "notes": ["The gradients are for atoms at rest. Vzz is the tensor's principal value of largest size. A coupling is the size of eQVzz/h, for the isotope's tabulated quadrupole moment Q (Stone, IAEA, INDC(NDS)-0833, 2021).", "Spin–orbit coupling is left out, which can move the gradients at and beside U. In our tests it moved some heavy elements' by next to nothing, and Bi's in Bi₂Se₃ by over half.", "The remaining notes are on the crystal's structure and ground state.", "A real form can lie above another if it is made at high pressure or temperature. DFT can also misrank two forms, as r²SCAN puts rutile above anatase, and hcp Co above bcc.", "Where empty 5f levels set the gap, that in r²SCAN can be far narrower than a hybrid functional's, and we haven't tested it against measurement.", "With spin–orbit coupling a gap in r²SCAN is usually too narrow, so it needn't be nearer the real one than the gap without."], "caution": "The crystal's structure or ground state is in some doubt; see the notes after the results.", "values": {"sites": {"Ba": {"Vzz_1e21_V_per_m2": 0.0}, "Sr": {"Vzz_1e21_V_per_m2": 0.0}, "U": {"Vzz_1e21_V_per_m2": 0.0}, "O": {"Vzz_1e21_V_per_m2": -1.28, "asymmetry": 0.0, "Vzz_axis": "along ⟨100⟩ (towards a neighbouring U)", "isotope": "17O", "quadrupole_coupling_size_MHz": 0.794, "highest_NQR_line_MHz": 0.238}}}, "structure": {"cell": {"a": 8.913}, "sites": [["Ba", "8c", 0.25, 0.25, 0.25], ["Sr", "4a", 0, 0, 0], ["U", "4b", 0.5, 0.5, 0.5], ["O", "24e", 0.2674, 0, 0]], "relaxed_in": "r²SCAN", "starting_structure": "a calculated one from the Materials Project"}, "ground_state": {"method": "r²SCAN", "program": "dft", "energy_above_hull_meV_per_atom": 74, "magnetic_order": "none"}, "notes_on_the_results": {"notes": ["Among the atoms of O, Vzz lies along 3 different directions.", "By Löwdin's projections, O's p orbital along the axis of Vzz holds 1.58 electrons, and the two across it 1.63 each on average. These counts move charge from anions to cations, so they compare only between sites with like neighbours, and to about 0.03 electron. In our tests an imbalance of under 0.2 electron followed the gradient poorly.", "The remaining notes are on the crystal's structure and ground state.", "The crystal lies 74 meV per atom above another structure of this formula, one from the Materials Project in space group P2_1/c."]}, "run_times": {"this_property": ["r²SCAN single point with electric field gradients (10 atoms, 6×6×6 k-mesh): 8 s on 4 vCPUs (AMD EPYC).", "r²SCAN single point (10 atoms, 6×6×6 k-mesh): 8 s on 4 vCPUs (AMD EPYC).", "Together these used 64 vCPU-seconds."]}}